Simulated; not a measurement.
{"formula": "CaNiCu", "space_group": "Cm", "property": "plasma frequency and Fermi velocity", "method": {"name": "r²SCAN", "program": "The DFT code and BoltzTraP2 26.3.1", "known_error": "In our tests on 28 metals, its plasma frequencies missed the measured ones by 13% in the median and were mostly too high, most of all in the magnets Fe and FeSn, at 1.7 and 2.6 times the measured."}, "notes": ["BoltzTraP2 interpolated the bands from 550 irreducible k-points. The sums over the Fermi surface are at 300 K, without spin–orbit coupling. The plasma frequency is Drude's, unscreened. All electrons are taken to have one mean free path λ, which isn't calculated. Correlations that make electrons heavier are left out."], "caution": "The crystal's structure or ground state is in some doubt; see the notes after the results.", "structure": {"cell": {"a": 9.918, "b": 4.052, "c": 5.079, "beta": 92.37}, "sites": [["Ca", "2a", 0, 0, 0], ["Ca", "2a", 0.4223, 0, 0.4999], ["Ni", "2a", 0.1519, 0, 0.5157], ["Ni", "2a", 0.7079, 0, 0.7452], ["Cu", "2a", 0.2703, 0, 0.9886], ["Cu", "2a", 0.7077, 0, 0.2507]], "relaxed_in": "r²SCAN", "starting_structure": "a calculated one from the Alexandria database"}, "values": {"plasma_frequency_eV": 4.25, "rms_fermi_velocity_1e5_m_per_s": 4.91, "resistivity_times_mean_free_path_1e-16_ohm_m2": 14.1, "lowest_plasma_frequency_eV": 3.77, "highest_plasma_frequency_eV": 4.58, "resistivity_times_mean_free_path_along_best_axis_1e-16_ohm_m2": 11.7, "resistivity_times_mean_free_path_along_worst_axis_1e-16_ohm_m2": 18.3}, "ground_state": {"method": "r²SCAN", "program": "dft", "energy_above_hull_meV_per_atom": 38, "magnetic_order": "none"}, "notes_on_the_results": {"notes": ["The plasma frequency is 4.58 eV along b, 4.38 at 5° from the normal to the ab plane and 3.77 at 5° from a, with a root mean square of 4.25. On their own k-mesh, these sums have 0.49 states per eV and atom at the Fermi level.", "The resistivity times λ is 11.7 × 10⁻¹⁶ Ω m² along b, 13.6 at 4° from the normal to the ab plane and 18.3 at 4° from a, with a harmonic mean of 14.1.", "The remaining notes are on the crystal's structure and ground state.", "Another structure of this formula, one from OQMD in space group Imma, lies 31 meV per atom below the crystal."]}, "run_times": {"this_property": ["r²SCAN single point with band energies (6 atoms, 480 k-points, bands at 205 k-points): 59 s on 4 vCPUs (Intel Xeon).", "r²SCAN single point with band energies, 2 runs (6 atoms, 480 k-points): 13 s (bands at 320 k-points) and 20 s (bands at 550 k-points) on 16 vCPUs.", "BoltzTraP2, band interpolation and Boltzmann transport, 2 runs (6 atoms, 4 bands): 4 s (205 irreducible k-points) and 6 s (550 irreducible k-points) on 4 vCPUs (Intel Xeon).", "Together these used 13 vCPU-minutes."]}}